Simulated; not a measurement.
{"formula": "BaLaBiNiO6", "space_group": "P1", "property": "effective masses", "method": {"name": "r²SCAN+U without spin–orbit coupling or phonons, as the bare bands' conductivity masses, averaged over each edge's carriers at 300 K", "program": "The DFT code and BoltzTraP2 26.3.1", "known_error": "We have no test on magnets, whose masses depend strongly on the functional and the U."}, "notes": ["A carrier's mass is the harmonic mean over directions.", "The distance to the next band is the least at one k-point, among the states within 0.1 eV of the edge.", "Spin–orbit coupling on its heavy atoms can change the masses markedly.", "The moments are held in their order, which a real crystal may have lost at 300 K. Another order, even of nearly the same energy, can halve or double a heavy mass.", "Values are capped at 50 mₑ. A heavier mass is only rough, and the interpolation's noise can make it far too light.", "These masses can depend strongly on the U, and with the same U two codes differed by a quarter in one of our tests. Real carriers in such a crystal may hop as small polarons, which are left out.", "The remaining notes are on the crystal's structure and ground state.", "In our tests on oxides of divalent Mn or Ni, the gap in r²SCAN with a U was mostly too narrow, by up to 1.8 eV.", "r²SCAN+U can choose the wrong magnetic order, or give one to a crystal that really has none."], "caution": "The crystal's structure or ground state is in some doubt; see the notes after the results.", "values": {"electron_mass_mₑ": 0.49, "electron_masses_by_direction_mₑ": {"at 17° from [101]": 0.38, "at 15° from b": 0.55, "at 15° from [10−1]": 0.59}, "electron_density_of_states_mass_mₑ": 0.48, "effective_density_of_conduction_states_at_300_K_per_cm3": 8.4e+18, "distance_to_the_next_conduction_band_of_its_spin_eV": 1.25, "hole_mass_mₑ": 1.2, "hole_masses_by_direction_mₑ": {"at 5° from b": 0.77, "at 5° from a": 0.8, "normal to the ab plane": "over 50"}, "hole_density_of_states_mass_mₑ": 2.4, "effective_density_of_valence_states_at_300_K_per_cm3": 9.1e+19, "distance_to_the_next_valence_band_of_its_spin_eV": 0.2}, "structure": {"cell": {"a": 5.783, "b": 5.785, "c": 5.802, "alpha": 119.53, "beta": 119.63, "gamma": 90.36}, "sites": [["Ba", "1a", 0, 0, 0], ["La", "1a", 0.4877, 0.5181, 0.0034], ["Bi", "1a", 0.7516, 0.2515, 0.5027], ["Ni", "1a", 0.2499, 0.7521, 0.5026], ["O", "1a", 0.0493, 0.4485, 0.4939], ["O", "1a", 0.0517, 0.5197, 0.0062], ["O", "1a", 0.4772, 0.9534, 0.9995], ["O", "1a", 0.4914, 0.0972, 0.5899], ["O", "1a", 0.5337, 0.5333, 0.4648], ["O", "1a", 0.9302, 0.9258, 0.462]], "relaxed_in": "r²SCAN+U (U = 2.4 eV on Ni)", "starting_structure": "a calculated one from the Alexandria database"}, "ground_state": {"method": "r²SCAN+U", "program": "dft", "energy_above_hull_meV_per_atom": 33, "magnetic_order": "antiferromagnetic"}, "notes_on_the_results": {"notes": ["Holes: 0.77 mₑ at 5° from b, 0.80 at 5° from a and 300 normal to the ab plane, with a harmonic mean of 1.18. Their density-of-states mass, with all bands and valleys, is 2.36 mₑ. At the edge's own wavevector, the next band of its spin lies 0.64 eV lower. Among the states within 0.1 eV of the edge, that vertical distance falls to about 0.20 eV.", "The magnetic cell is twice as large as the crystal's primitive cell. That folds the bands, so the next band can be the same one, brought from another wavevector.", "The remaining notes are on the crystal's structure and ground state.", "The crystal's relaxation began in space group Cm with 10 atoms in the primitive cell, and didn't keep that symmetry."]}, "run_times": {"this_property": ["r²SCAN+U single point with band energies, 5 runs (20 atoms, 150 k-points, spin-polarised): from 59 s (bands at 98 k-points) to 2.0 min (bands at 261 k-points) on 16 vCPUs (AMD EPYC), summing to 8.5 min.", "BoltzTraP2, band interpolation and Boltzmann transport (20 atoms, 6 bands, 619 irreducible k-points): 8 s on 4 vCPUs (AMD EPYC).", "Together these used 2.3 vCPU-hours."]}}